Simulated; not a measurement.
{"formula": "AcNpO4", "space_group": "C2/c", "property": "effective masses", "method": {"name": "r²SCAN without spin–orbit coupling or phonons, as the bare bands' conductivity masses, averaged over each edge's carriers at 300 K", "program": "The DFT code and BoltzTraP2 26.3.1"}, "notes": ["A carrier's mass is the harmonic mean over directions.", "The distance to the next band is the least at one k-point, among the states within 0.1 eV of the edge.", "A density-of-states mass is that of one band with both spins which would hold as many carriers.", "The moments are held in their order, which a real crystal may have lost at 300 K. Another order, even of nearly the same energy, can halve or double a heavy mass.", "Values are capped at 50 mₑ. A heavier mass is only rough, and the interpolation's noise can make it far too light.", "In reality an actinide's 5f bands are much changed by spin–orbit coupling and by correlation, which are left out, so the figures for any edge that is made of them are only a rough guide.", "Coordinates of k are in the reciprocal axes of the conventional cell.", "The remaining notes are on the crystal's structure and ground state.", "A partly filled 5f shell has several states in r²SCAN, and a calculation can end in one that is up to 0.1 eV per atom above the lowest, with another gap and another ranking of the magnetic orders.", "The ground state's moments on neptunium are the spins alone, without the orbital moments that spin–orbit coupling brings. The real moments on neptunium, and their order, may be quite different, or they may vanish.", "r²SCAN puts the filled 5f levels of neptunium too high and the empty ones too low, so the real gap may be much wider than r²SCAN's, as it was by 1.5 to 2 eV in our tests of three dioxides.", "r²SCAN can choose the wrong magnetic order, or give one to a crystal that really has none."], "caution": "Some of these results are doubtful; see the notes after them.", "structure": {"cell": {"a": 7.582, "b": 11.458, "c": 5.629, "beta": 129.55}, "sites": [["Ac", "4e", 0, 0.1305, 0.25], ["Np", "4e", 0, 0.6039, 0.25], ["O", "8f", 0.1673, 0.276, 0.6886], ["O", "8f", 0.2189, 0.4844, 0.2462]], "relaxed_in": "r²SCAN", "starting_structure": "a calculated one from the Open Quantum Materials Database"}, "values": {"electron_mass_mₑ": 15, "electron_masses_by_direction_mₑ": {"at 12° from c": 9.6, "along b": 20, "at 12° from the normal to the bc plane": 23}, "electron_density_of_states_mass_mₑ": 14, "effective_density_of_conduction_states_at_300_K_per_cm3": 1.3e+21, "conduction_bottom_at": "near k = (0.81, 0, −0.55)", "distance_to_the_next_conduction_band_of_its_spin_eV": 0.0, "distance_to_the_conduction_bottom_of_the_other_spin_eV": 0.44, "hole_mass_mₑ": 5.3, "hole_masses_by_direction_mₑ": {"at 15° from c": 2.2, "at 15° from the normal to the bc plane": 9.2, "along b": "over 50"}, "hole_density_of_states_mass_mₑ": 5.8, "effective_density_of_valence_states_at_300_K_per_cm3": 3.5e+20, "valence_top_at": "near k = (0, 0.48, 0)", "distance_to_the_next_valence_band_of_its_spin_eV": 0.3, "distance_to_the_valence_top_of_the_other_spin_eV": 1.53}, "ground_state": {"method": "r²SCAN", "program": "dft", "energy_above_hull_meV_per_atom": 35, "magnetic_order": "ferromagnetic", "kind_of_order_is_decided_in_this_method": false}, "notes_on_the_results": {"notes": ["Holes, whose edge lies at a point near k = (0, 0.48, 0): 2.21 mₑ at 15° from c, 9.20 at 15° from the normal to the bc plane and 210 along b, with a harmonic mean of 5.31. Their density-of-states mass, that of one band with both spins which would hold as many carriers as all their valleys do, is 5.75 mₑ. At the edge's own wavevector, the next band of its spin lies 0.47 eV lower. Among the states within 0.1 eV of the edge, that vertical distance falls to about 0.30 eV. The other spin's edge lies about 1.53 eV lower.", "HSE06 puts the conduction bottom near k = (0.67, 0.67, −0.4), so the electrons' masses may differ from these.", "HSE06 puts the valence top at Γ, so the holes' masses may differ from these.", "The gap of these bands, 0.93 eV, is well under HSE06's, 2.88, so their edges may be other states than the real ones, or have other shapes.", "The remaining notes are on the crystal's structure and ground state.", "The crystal lies 35 meV per atom above another structure of this formula, one from our own calculations in space group C2/c too but with its atoms arranged differently.", "The magnetic order is undecided, since the lowest states are too close to rank with confidence.", "The gap depends on the order: in r²SCAN and on the same k-points, another state, with opposed spins and no net moment, has a gap that is 0.06 eV wider."], "on_the_method": {"known_error": "We have no test on magnets or on bands as narrow as its electrons' and holes', whose masses depend strongly on the functional, and whose real carriers often hop as small polarons."}}, "run_times": {"this_property": ["r²SCAN single point with band energies, 6 runs (12 atoms, 256 k-points, spin-polarised): from 58 s (bands at 2 k-points) to 3.1 min (bands at 12 k-points) on 16 vCPUs, summing to 9.8 min.", "BoltzTraP2, band interpolation and Boltzmann transport (12 atoms, 10 bands, 355 irreducible k-points): 11 s on 4 vCPUs (AMD EPYC).", "Together these used 2.6 vCPU-hours."]}}